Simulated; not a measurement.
{"material": "amorphous B₆₀N₃₂Si₈ at 2.116 g/cm³", "nominal_atomic_percent": {"B": 60.0, "N": 32.0, "Si": 8.0}, "how_its_cells_were_made": "Learned potentials (NEPs) cooled 6 melts of about 100 atoms (starting temperature 3300 to 3600 K) at 7.1 to 120 K/ps, at the stated density. Of several coolings of each, the amorphous one of lowest energy was annealed by the learned potential PET-MAD. The amorphous ones were 3 from NEP89 and 1 from the NEP fitted to PBEsol. VASP, in r²SCAN+rVV10 without spin, then relaxed each glass's atoms at 0 K. Springs hindered gas molecules from forming while it was hot. The density is an input. So fast a quench leaves far more dangling bonds than a real film has, and the composition may really crystallise or unmix.", "cell": "Number 3 of 4. One cell's values scatter about the glass's.", "atoms_in_the_cell": {"B": 60, "N": 32, "Si": 8}, "structure": {"method": "A learned potential's quench, last relaxed in r²SCAN+rVV10 by our DFT code.", "cubic_cell_side_angstrom": 10.122, "positions_angstrom": {"B": [[0.79, 9.28, 2.67], [0.86, 4.3, 1.35], [3.14, 4.61, 9.2], [1.66, 8.54, 0.41], [7.54, 2.32, 2.92], [2.21, 4.84, 2.09], [0.32, 7.99, 8.49], [8.15, 9.24, 7.69], [4.33, 7.27, 0.91], [9.56, 8.01, 6.24], [2.67, 7.19, 0.28], [5.62, 5.67, 7.78], [8.39, 3.8, 0.18], [7.48, 5.65, 0.55], [2.97, 10.01, 1.36], [4.14, 3.81, 5.09], [3.86, 7.17, 9.09], [0.06, 3.66, 10.06], [0.41, 3.35, 8.47], [2.16, 5.41, 0.45], [9.44, 3.58, 1.63], [7.9, 4.94, 9.11], [2.1, 0.75, 4.39], [5.64, 5.79, 0.58], [6.49, 5.71, 9.22], [8.9, 7.82, 1.46], [6.2, 0.3, 4.02], [8.43, 1.24, 6.15], [4.3, 9.63, 3.55], [4.81, 5.52, 9.26], [3.2, 0.46, 9.89], [4.23, 1.25, 5.32], [6.37, 0.0, 6.27], [7.24, 8.91, 10.04], [6.49, 3.67, 2.89], [4.06, 9.59, 9.08], [0.8, 4.32, 6.77], [5.81, 8.55, 7.87], [5.01, 8.78, 1.34], [8.01, 5.95, 2.9], [3.8, 5.66, 8.02], [0.42, 5.91, 7.2], [5.81, 6.06, 3.46], [3.2, 6.09, 1.65], [2.16, 6.27, 9.04], [9.34, 7.85, 3.83], [3.1, 2.49, 5.81], [10.06, 10.0, 4.85], [6.93, 0.4, 1.57], [8.61, 3.69, 5.9], [3.34, 2.95, 9.58], [0.46, 2.24, 5.45], [0.5, 1.88, 9.64], [9.66, 9.65, 10.03], [9.15, 4.11, 8.74], [8.85, 6.0, 5.29], [4.88, 6.12, 2.07], [6.37, 2.55, 5.66], [5.68, 8.11, 5.13], [2.16, 1.59, 9.41]], "N": [[5.62, 9.09, 4.01], [7.98, 4.96, 5.78], [5.78, 8.78, 6.42], [4.51, 8.41, 8.56], [5.57, 3.74, 5.52], [6.9, 0.91, 2.96], [5.77, 1.13, 5.39], [1.66, 9.45, 1.59], [8.6, 8.77, 0.39], [5.11, 3.32, 2.46], [10.08, 3.54, 5.81], [7.02, 8.86, 8.61], [9.42, 8.57, 7.58], [8.7, 6.57, 3.99], [9.41, 8.71, 5.0], [7.76, 2.51, 5.97], [1.01, 10.05, 3.89], [0.68, 8.84, 9.58], [3.52, 0.37, 4.44], [8.82, 2.46, 2.31], [9.79, 6.6, 6.2], [9.78, 8.31, 2.56], [9.52, 0.96, 9.95], [8.19, 6.52, 1.57], [5.81, 6.66, 4.84], [9.72, 1.07, 5.58], [1.0, 6.72, 8.24], [7.69, 0.16, 6.76], [6.88, 5.03, 3.18], [6.28, 9.33, 0.97], [1.83, 1.96, 5.14], [4.1, 9.59, 2.18]], "Si": [[6.3, 5.32, 5.93], [5.06, 1.68, 9.3], [8.16, 1.78, 0.64], [3.89, 4.47, 3.09], [4.44, 2.24, 1.31], [2.09, 2.59, 1.12], [2.86, 4.77, 6.3], [2.32, 2.94, 7.83]]}}, "density": {"method": "It's an input.", "g_per_cm3": 2.12}, "pressure": {"method": "The static pressure at that density, in r²SCAN+rVV10 by our DFT code.", "known_error": "It was within 1.5 GPa of VASP's in 19 films. It depends on the quench, and isn't a prediction of a deposited film's stress.", "gpa": -1.9}, "thermal_conductivity": {"method": "Calculated by the harmonic theory of Allen and Feldman, in r²SCAN+rVV10 without spin, by our plane-wave PAW DFT code. That relaxed the cell's atoms again at its volume, to 0.003 eV/Å, and found its force constants by perturbation theory, at 500 eV and the k-point (¼, ¼, ¼). They were interpolated to 4×4×4 wavevectors. The long-ranged forces of the Born charges are left out in this cell, where the filled and empty levels at that k-point, which may be a defect's, lie within 0.5 eV, and the levels there are smeared by 0.05 eV. A mode's diffusivity sums its couplings to the others by the heat flux, and we gave that sum's delta function a Gaussian's standard deviation of 2.1 meV, which is four spacings of the lower half of the modes. The modes have Bose–Einstein statistics, and the structure is frozen at every temperature. Anharmonicity, the long free paths of sound waves, any electrons' heat and a film's interfaces are left out.", "known_error": "It failed its check, and can read far too low. For 17 films of silicon nitride, silicon and carbon at room temperature, it gave a median 0.7 of the measured value, and 0.4 to 1.0 for eight in ten. It told them apart no better than one constant does. Hydrogenated silicon came out at a third of the measured value, and a bulk diamond-like carbon at under a tenth. Three carbon films read 0.8 to 1.5 at room temperature, and 0.4 to 0.9 at 100 K.", "at_300_k_w_per_m_k": 1.25, "along_x_y_and_z_at_300_k_w_per_m_k": [1.4, 1.18, 1.17], "by_temperature_w_per_m_k": {"100 K": 0.422, "150 K": 0.681, "200 K": 0.909, "250 K": 1.1, "300 K": 1.25, "400 K": 1.48, "500 K": 1.63, "600 K": 1.72}}, "notes_on_the_results": {"remarks": ["2 of the 6 melts ended with crystallites or stacked layers, and are left out."]}, "run_times": ["r²SCAN+rVV10 relaxation, perturbation theory and Allen–Feldman sums in our DFT code (100 atoms): 421 s on 16 vCPUs (AMD EPYC)."]}